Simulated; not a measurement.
{"step": "Ni(dmap)2* + H* → Ni(dmap)* + Hdmap*", "abbreviations": {"Hdmap": "1-dimethylamino-2-propanol, C5H13NO", "dmap": "1-dimethylamino-2-propoxide, C5H12NO"}, "face": "NiSi(010)", "about": "Part of a network of reactions for the thermal atomic layer deposition of NiSi on itself. The slab was cut from the crystal at rev-vdW-DF2's lattice (a = 5.156, b = 3.364, c = 5.600 Å), and is 6.7 Å thick, with its lowest 40% of atoms held and Ni and Si outermost. In rev-vdW-DF2 its surface energy is 16% above that of the lowest face that was tried, (111), at chemical potentials midway between those of the film's equilibria with its two neighbouring solids. In rev-vdW-DF2's tests of this slab with Cl, CO and an adatom, a finer k-mesh than the energies' moved an energy of adsorption by up to 0.01 eV (0.9%), a wider cell (where the site was the same) by 0.05 eV (3.9%), and more held layers by 0.03 eV (2.3%), where the percentages are of those energies' mean size. Large adsorbates in the wide cell also shift the top atoms sideways, by up to 0.5 Å, which those tests don't cover. ", "method": "Plane-wave PAW DFT in our DFT code. rev-vdW-DF2 made the structures and vibrations, from starts that learned potentials proposed, and r²SCAN+rVV10, optB88-vdW and RPBE are single points on those structures. optB88-vdW is close kin to rev-vdW-DF2, so their agreement shows little, and RPBE has no dispersion, so it binds large fragments too weakly. A star marks what is adsorbed. Each fragment is alone in its cell on a clean face, where a film that grows is crowded and rough. Energies are electronic, with no zero-point energy unless they say so. The slab is Ni60Si60, with its lowest 48 atoms held, in a cell of 1.73 nm² by 25 Å, with a dipole correction. Its k-mesh is 2×2 shifted for structures and 3×3 shifted for energies, which are extrapolated from a Gaussian smearing of 0.2 eV. Each energy had a search for lower electronic states. rev-vdW-DF2's also tested for a magnet, and the other methods have spin only where it found one. Wavenumbers are with the slab held still, so by the reduced mass the stretch of a bond to one of its atoms is too low, by up to about half where that atom is much the lighter. Reactants and products are each at their lowest found, and apart, from runs that aren't among those timed here. For a metal complex that any cycle doses, a whole silane, H2, O2, O3 and N2O, that is only among the forms in which it lands from the gas. Atoms count as bonded within 1.22 times the sum of their covalent radii plus 0.1 Å, and hollows of different stacking aren't told apart.", "search": "The learned potential PET-MAD began 64 scans, and refined the lowest. Another learned potential climbed from 32 copies of the lowest tops. DFT tried 3 of the lowest paths, and a lower one may exist. Moves between sites and conformers are taken to be faster than the step. One calculator jumped between all these structures, which is the likely cause of any warning on its trajectory's energy.", "known_errors": ["Against 15 barriers of small molecules on Ru, Rh, Ir and NiAl, derived from measurements (three are those of functionals that match molecular beams, one of them RPBE), the mean absolute error was 0.41 eV (46% of the mean size) in rev-vdW-DF2, 0.50 (55%) in r²SCAN+rVV10, 0.35 (39%) in optB88-vdW and 0.16 (18%) in RPBE. On average rev-vdW-DF2 put the 7 from the gas 0.56 eV (77%) too low, the 5 splittings on the surface 0.29 eV (31%) too low and the 3 recombinations 0.28 eV (22%) too high. In rev-vdW-DF2, 29 differences between them of over 0.2 eV (0.87 on average) were 58% off, and 86% had the right sign. So rev-vdW-DF2 missed our pass mark (0.2 eV and 25%, with differences under 50% off and 85% right in sign). RPBE met it. Trends between faces are barely tested. No measured case had a halogen, a precursor or a large ligand, or was on Mo or a silicide.", "In all 26 whole reactions that were checked against tabulated enthalpies (of metal halides, carbonyls and RuO₄), all four methods put the way from the gaseous precursor to the film too far uphill, by a mean 1.6 to 1.9 eV a molecule (47% to 57% of the mean size). Their spread doesn't show this error, and how it's shared among the steps is unknown.", "A random 162 steps were searched again on PET-MAD alone, about three times as hard and from another seed. In rev-vdW-DF2 its top was over 0.1 eV lower (about 14% of a typical barrier) in 24, and that much higher in 11. Only 10 of the lower ones were converged saddles that lead to the products, and those were at most 0.5 eV lower.", "As a test of the program alone, VASP made r²SCAN+rVV10 single points on the same structures for 1099 steps of smaller fragments without spin. Its barriers differed from our DFT code's by a mean 0.004 eV (0.6% of their mean size), and by at most 0.03."], "outcome": "On the lowest proposed path DFT couldn't converge this step's saddle, so the barrier is only an estimate, which may be too high or too low. The top is no stationary point: DFT relaxed it with its reacting coordinates held where PET-MAD's path was highest, and with springs on any other bond within the adsorbate that was about to part. ", "reaction_energy_eV": {"rev-vdW-DF2": -0.87, "r²SCAN+rVV10": -0.94, "optB88-vdW": -0.67, "RPBE": -0.86, "range": "0.27 eV, 32% of their mean size (0.27 eV without RPBE)", "signs": "agree"}, "in_rev-vdW-DF2": {"apart": {"Ni(dmap)2*": "Ni to 1 Ni and 2 Si; O to 1 Si (×2)", "H*": "H to 1 Si", "Ni(dmap)*": "Ni to 4 Ni and 3 Si; O to 1 Si", "Hdmap*": "O to 1 Si; N to 1 Ni"}, "at_the_top": {"bonds_to_the_slab_Å": {"Ni1–Si(s)": [2.22, 2.37, 2.42], "Ni1–Ni(s)": [2.54, 2.62, 2.7], "O8–Si(s)": [1.72], "O27–Si(s)": [1.81], "N31–Ni(s)": [2.27]}, "own_bonds_Å": {"C2–C6": 1.52, "C6–O8": 1.42, "C6–C9": 1.53, "Ni1–N12": 2.17, "C9–N12": 1.49, "N12–C13": 1.49, "N12–C17": 1.49, "C21–C25": 1.52, "C25–O27": 1.47, "C25–C28": 1.53, "C28–N31": 1.49, "N31–C32": 1.46, "N31–C36": 1.48, "O27–H40": 1.18}, "bader_charge_e": -1.18, "bader_charges_e": {"Ni1": -0.1, "C2": 0.03, "C6": 0.52, "O8": -1.33, "C9": 0.29, "N12": -0.92, "C13": 0.27, "C17": 0.3, "C21": 0.02, "C25": 0.43, "O27": -1.23, "C28": 0.29, "N31": -0.93, "C32": 0.28, "C36": 0.29}, "work_function_eV": {"clean": 5.02, "with_it": 3.42}, "d_band_centre_of_the_bonded_atoms_when_clean_eV": -2.02, "largest_move_of_a_slab_atom_Å": 0.55, "wavenumbers_cm-1": "960i 58 71 73 81 90 108 127 143 153 161 167 184 188 195 202 211 224 226 234 252 257 274 277 317 328 334 342 369 399 414 425 454 456 477 490 521 526 533 570 683 802 823 835 858 888 893 909 933 981 983 1000 1026 1033 1045 1071 1076 1079 1098 1102 1114 1141 1159 1164 1177 1209 1216 1231 1250 1259 1270 1295 1304 1337 1343 1354 1356 1366 1379 1391 1398 1407 1420 1420 1425 1426 1429 1429 1433 1437 1438 1442 1449 1454 1456 1468 2699 2824 2839 2866 2872 2884 2890 2902 2910 2932 2958 2981 2982 2983 2995 3002 3005 3013 3025 3027 3031 3038 3077 3085"}}, "notes": ["Whatever has over nine atoms other than H is in a wider cell than the rest. Each energy is taken against its own cell's clean slab."], "doubts": ["Some of these results are doubtful; see the notes after them."], "notes_on_the_results": {"doubts": ["The top moves distant atoms of the slab by up to 0.42 Å, so its energy may include a change of the face itself."]}, "run_times": ["a search for a fragment's poses with the learned potential PET-MAD (159 atoms): 2,735 s on 16 vCPUs (Intel Xeon).", "a search for a step's saddles with the learned potential PET-MAD (160 atoms): 8,394 s on 16 vCPUs (AMD EPYC).", "rev-vdW-DF2 search for a saddle and its ends in our DFT code, with the learned potential PET-MAD choosing the steps (160 atoms): 12,789 s on 16 vCPUs (AMD EPYC).", "rev-vdW-DF2 relaxation of a slab in our DFT code (120 atoms): 128 s on 16 vCPUs (Intel Xeon).", "rev-vdW-DF2 single point on a slab in our DFT code, with a search for lower electronic states, 3 runs (120 to 160 atoms): 95 to 746 s each on 16 vCPUs (AMD EPYC, Intel Xeon).", "r²SCAN+rVV10 single point on a slab in our DFT code, with a search for lower electronic states, 2 runs (120 to 160 atoms): 323 to 472 s each on 16 vCPUs (AMD EPYC, Intel Xeon).", "optB88-vdW single point on a slab in our DFT code, with a search for lower electronic states, 2 runs (120 to 160 atoms): 113 to 124 s each on 16 vCPUs (AMD EPYC).", "RPBE single point on a slab in our DFT code, with a search for lower electronic states, 2 runs (120 to 160 atoms): 115 to 119 s each on 16 vCPUs (AMD EPYC, Intel Xeon).", "searches for saddles and their ends with a learned potential, and not DFT (160 atoms): 36 s on one shared H100.", "rev-vdW-DF2 force constants of an adsorbate by finite differences in our DFT code, 7 runs (160 atoms): 1,033 to 3,705 s each on 16 vCPUs (AMD EPYC, Intel Xeon)."]}